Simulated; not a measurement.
{"formula": "Y3CS2", "space_group": "C2/m", "property": "electric field gradients and quadrupole couplings", "method": {"name": "r²SCAN", "program": "dft", "known_error": "In our tests on 74 crystals, 83 quadrupole couplings of various elements lay typically 10% from the measured ones, and within 25% four times in five, though small ones can be far off."}, "notes": ["The gradients are for atoms at rest. Vzz is the tensor's principal value of largest size. A coupling is the size of eQVzz/h, for the isotope's tabulated quadrupole moment Q (Stone, IAEA, INDC(NDS)-0833, 2021). A site's number counts its element's sites in the structure's order."], "caution": "Some of these results are doubtful; see the notes after them.", "structure": {"cell": {"a": 6.572, "b": 11.367, "c": 6.708, "beta": 109.09}, "sites": [["Y", "4i", 0.2839, 0, 0.7802], ["Y", "8j", 0.2472, 0.3212, 0.7785], ["C", "4g", 0, 0.3326, 0], ["S", "2a", 0, 0, 0], ["S", "2d", 0, 0.5, 0.5], ["S", "4h", 0, 0.1608, 0.5]], "relaxed_in": "r²SCAN", "starting_structure": "a guess, made by putting other elements into another crystal's structure, and relaxing or resizing it with learned potentials"}, "values": {"sites": {"Y1": {"Vzz_1e21_V_per_m2": 3.6, "asymmetry": 0.59}, "Y2": {"Vzz_1e21_V_per_m2": 3.56, "asymmetry": 0.72}, "C": {"Vzz_1e21_V_per_m2": 0.07, "asymmetry": 0.02}, "S1": {"Vzz_1e21_V_per_m2": 0.19, "asymmetry": 0.5, "Vzz_axis": "at 49° to its shortest bond (to Y)", "isotope": "33S", "quadrupole_coupling_size_MHz": 0.318, "highest_NQR_line_MHz": 0.166}, "S2": {"Vzz_1e21_V_per_m2": -1.99, "asymmetry": 0.22, "Vzz_axis": "at 15° to its shortest bond (to Y)", "isotope": "33S", "quadrupole_coupling_size_MHz": 3.35, "highest_NQR_line_MHz": 1.69}, "S3": {"Vzz_1e21_V_per_m2": 1.11, "asymmetry": 0.51, "Vzz_axis": "at 75° to its shortest bond (to Y)", "isotope": "33S", "quadrupole_coupling_size_MHz": 1.86, "highest_NQR_line_MHz": 0.969}}}, "ground_state": {"method": "r²SCAN", "program": "dft", "energy_above_hull_meV_per_atom": 0, "magnetic_order": "none"}, "notes_on_the_results": {"notes": ["At S1, a coarser mesh of k-points changes the gradient by 5%.", "By Löwdin's projections, S1's p orbital along the axis of Vzz holds 1.59 electrons, and the two across it 1.57 each on average; S2's p orbital along the axis of Vzz holds 1.60 electrons, and the two across it 1.60 each on average; S3's p orbital along the axis of Vzz holds 1.59 electrons, and the two across it 1.60 each on average. These counts move charge from anions to cations, so they compare only between sites with like neighbours, and to about 0.03 electron. In our tests an imbalance of under 0.2 electron followed the gradient poorly.", "At Y1, Y2 and C, a coarser mesh of k-points may change the gradient by up to a quarter, or by 0.04 × 10²¹ V/m² where it is small."]}, "run_times": {"this_property": ["r²SCAN single point with electric field gradients, 2 runs (12 atoms): 10 s (448 k-points) and 16 s (768 k-points) on 16 vCPUs (AMD EPYC).", "r²SCAN single point (12 atoms, 448 k-points): 15 s on 16 vCPUs (AMD EPYC).", "Together these used 11 vCPU-minutes."]}}